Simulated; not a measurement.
{"formula": "Fr2AmCl8", "space_group": "C2/m", "property": "magnetic ground state among collinear orders", "method": {"name": "r²SCAN+rVV10", "program": "dft", "known_error": "On compounds of Ce, Yb and the actinides in our tests, it told rightly whether a magnet has a net moment or is an antiferromagnet in 29 of 41, and gave moments to 30 of 43 that have no magnetic order."}, "notes": ["The moments are spins alone, and a site's is that within a sphere whose radius is about 0.4 of its atom's shortest bond.", "A label such as Cl3 counts that element's sites, in the structure's order.", "The values with spin–orbit coupling rest on a further run, with no atom moved and the spins started along c. All the others leave it out.", "Nearly all the compounds of Am and Fr from which the hull is built are copies of like elements' compounds, so a missing competing phase is likelier than usual.", "A partly filled 5f shell has several states in r²SCAN, and a calculation can end in one that is up to 0.1 eV per atom above the lowest, with another gap and another ranking of the magnetic orders. In our tests against measurement, r²SCAN bound trivalent americium too weakly, by about 0.8 eV for each Am atom, and tetravalent by 0.4. So it can make americium divalent where it really isn't.", "The moments on americium are the spins alone, without the orbital moment. In trivalent americium, the usual kind, the orbital moment cancels the spin, so americium may really have no moment.", "r²SCAN puts the filled 5f levels of americium too high and the empty ones too low, so the real gap may be much wider than r²SCAN's, as it was by 1.5 to 2 eV in our tests of three dioxides."], "caution": "Some of these results are doubtful; see the notes after them.", "values": {"magnetic_order": "antiferromagnetic", "kind_of_order_is_decided_in_this_method": false, "net_moment_μB_per_formula_unit": 0.0, "site_moments_μB": {"Am": [5.09, -5.09], "Cl3": [0.08, -0.08]}, "with_spin_orbit": {"sizes_of_spin_moments_μB": {"Am": 4.86}}, "without_it_on_the_same_k_points": {"sizes_of_spin_moments_μB": {"Am": 5.09}}, "list_of_orders": [{"order": "the ground state's order (spins opposed in all of the Am–Am pairs at 7.18 Å, half at 7.44 Å and all at 8.96 Å)", "energy_meV_per_magnetic_atom": -0.9}, {"order": "spins opposed in all of the Am–Am pairs at 7.18 Å, half at 7.44 Å and none at 8.96 Å", "energy_meV_per_magnetic_atom": -0.6}, {"order": "parallel spins", "energy_meV_per_magnetic_atom": 0}, {"order": "spins opposed in none of the Am–Am pairs at 7.18 Å, all at 7.44 Å and none at 8.96 Å", "energy_meV_per_magnetic_atom": 0.3}]}, "structure": {"cell": {"a": 13.038, "b": 7.184, "c": 8.965, "beta": 114.42}, "sites": [["Fr", "4i", 0.267, 0, 0.7343], ["Am", "2a", 0, 0, 0], ["Cl", "4i", 0.1721, 0, 0.2962], ["Cl", "4i", 0.4139, 0, 0.4507], ["Cl", "8j", 0.0879, 0.2523, 0.8884]], "relaxed_in": "r²SCAN+rVV10", "starting_structure": "a guess, made by putting other elements into another crystal's structure, with its cell estimated from like compounds, by learned potentials and a fit to DFT's volumes"}, "ground_state": {"method": "r²SCAN+rVV10", "program": "dft", "energy_above_hull_meV_per_atom": 36}, "notes_on_the_results": {"notes": ["The search for the band edges with spin–orbit coupling has an SCF of its own, which ended 74 meV per atom below a first run's. So the values with the coupling are the search's.", "By their coarse meshes of k-points, the list's energies can be several meV off.", "The magnetic order is undecided, since the lowest states are too close to rank with confidence. One of them has a net moment of 5.0 μB per formula unit, and the values are for another. Spins are opposed in all of the Am–Am pairs at 7.18 Å and in half at 7.44 Å. The spins form alternating (1 1 −1) layers, 5.5 Å apart. With its spins parallel, the net moment is 5.00 μB per formula unit, which counts the spin outside the spheres too. The spins lie 7.2 Å or more apart and hardly couple, so they would be paramagnetic at all but the lowest temperatures.", "This is the lowest state found from ten collinear starts. The list's distances and energies, per Am, are from rougher runs with fewer k-points, on the structure relaxed from parallel spins. With the full k-points, and relaxed only where that promised a gain, this state lies 0.9 meV per Am below parallel spins. Relaxing this order promised next to no gain, so its structure is the one to which the parallel start relaxed. The gap depends on the order: in r²SCAN+rVV10 and on the same k-points, another state, with a net moment of 5.0 μB per formula unit, has a gap that is 0.08 eV narrower. In the rougher runs, an opposed order at −0.6 meV per Am has a gap in r²SCAN+rVV10 that is 0.16 eV wider than parallel spins'. The list leaves out further states, from +0.4 up."]}}